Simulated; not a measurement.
{"formula": "TiCoRuAl", "space_group": "F-43m", "property": "Raman spectrum", "method": {"name": "harmonic modes at Γ, from force constants, Born charges and Raman tensors by perturbation theory in r²SCAN, with Placzek's formula for a powder's areas at 532 nm and 300 K, off resonance", "program": "The DFT code, with our own scripts for the modes, their symmetries and their areas", "known_error": "In our tests on 40 insulators, half of 110 measured Raman lines were met within 1.4%, and nine in ten within 7%."}, "notes": ["Strongest means of largest area. Widths aren't calculated, and a narrow line may stand taller.", "Stability away from Γ wasn't calculated.", "The remaining notes are on the crystal's structure and ground state.", "In an intermetallic compound, boride, carbide or silicide of a transition metal, the gap in r²SCAN can be too wide as well as too narrow."], "caution": "Some of these results are doubtful; see the notes after them.", "structure": {"cell": {"a": 5.917}, "sites": [["Ti", "4a", 0, 0, 0], ["Co", "4c", 0.25, 0.25, 0.25], ["Ru", "4d", 0.75, 0.75, 0.75], ["Al", "4b", 0.5, 0.5, 0.5]], "relaxed_in": "r²SCAN", "starting_structure": "a calculated one, made by putting other elements into a structure from the Materials Project or the Crystallography Open Database and relaxing it with the learned potential PET-OMat"}, "values": {"lines_allowed_by_symmetry": 3, "strongest_line_cm-1": null, "strongest_line_percent_of_area": null, "strongest_line_efficiency_1e-9_per_cm_per_sr": null, "total_efficiency_1e-9_per_cm_per_sr": null, "lines": [{"frequency_cm-1": 257, "symmetry": "T2", "area_percent_of_strongest": null, "kinetic_energy_and_motion": "Co 73%, Ru 19%"}, {"frequency_cm-1": 274, "symmetry": "T2", "area_percent_of_strongest": null, "kinetic_energy_and_motion": "Ti 63%, Ru 35%"}, {"frequency_cm-1": 343, "symmetry": "T2", "area_percent_of_strongest": null, "kinetic_energy_and_motion": "Al 87%"}], "optical_modes_by_where_symmetry_allows_them": {"Raman and infrared": "3T2"}, "mean_electronic_permittivity": null}, "ground_state": {"method": "r²SCAN", "program": "dft", "energy_above_hull_meV_per_atom": 0, "magnetic_order": "none"}, "notes_on_the_results": {"notes": ["In r²SCAN the crystal has almost no gap, so any laser would be in resonance.", "In r²SCAN the least direct gap is only 0.16 eV, under our limit of 0.3 eV, below which the response to a field may not be converged.", "In r²SCAN the least direct gap is only 0.16 eV, under our limit of 0.7 eV, below which a response of third order depends strongly on the gap, and may not be converged. So the lines' areas, the permittivity and any longitudinal frequency are unsettled, and nothing that rests on them counts as a value.", "By the unsettled areas, the line of largest area, at 257 cm⁻¹ and of symmetry T2, has an efficiency of 472308 × 10⁻⁹ per cm and steradian, and 94% of the area of all the transverse lines. Together, they have 504936 × 10⁻⁹ per cm and steradian.", "With a least direct gap of only 0.16 eV in r²SCAN, the Raman strengths are rough, and in our test a gap of 1.2 eV gave ZnO the wrong strongest line. They grow fast as a gap narrows, so any error in the gap shows in them, and a laser of 2.33 eV that is near the real gap, or above it, gives other strengths, by resonance.", "Polar modes are given at their transverse frequencies, with only the Raman area that is scattered within about 15 cm⁻¹ of those. Their longitudinal and oblique waves scatter at other frequencies, up to 353 cm⁻¹, and are left out of the lines, the total and the shares."]}, "run_times": {"this_property": ["r²SCAN DFPT Γ-point phonons with their ground state (4 atoms, 9×9×9 k-mesh): 15 s on 4 vCPUs (AMD EPYC).", "r²SCAN DFPT Γ-point phonons, permittivity and Born charges with their ground state (4 atoms, 9×9×9 k-mesh, 33×33×33 k-mesh for the density and further k-points of its own for the field's response): 86 s on 4 vCPUs (AMD EPYC).", "r²SCAN DFPT Raman tensors and χ⁽²⁾ with their ground state (4 atoms, 6×6×6 k-mesh, 27×27×27 k-mesh for the density and further k-points of its own for the field's response): 3.8 min on 16 vCPUs (AMD EPYC).", "Together these used 67 vCPU-minutes."]}}